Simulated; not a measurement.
{"formula": "Cu2ZnGeS4", "space_group": "I-4", "property": "relaxed structure and ground state", "method": {"name": "BLYP", "program": "dft", "in_general": "The crystal is relaxed with density functional theory in a plane-wave PAW code, using BLYP, a GGA functional, with spin. DFT starts from a learned potential's guess (PET-MAD or PET-OMat) where that lies near the starting structure, and from the starting structure too where the guess goes far. A few collinear magnetic orders are tried wherever a moment survives, and the relaxation keeps the starting symmetry unless such an order lowers it. All this is at 0 K, for perfectly ordered crystals, without zero-point energy, spin–orbit coupling, a Hubbard U or long-range dispersion forces."}, "structure": {"cell": {"a": 5.479, "c": 10.866}, "sites": [["Cu", "2a", 0, 0, 0], ["Cu", "2c", 0, 0.5, 0.25], ["Zn", "2b", 0, 0, 0.5], ["Ge", "2d", 0, 0.5, 0.75], ["S", "8g", 0.2428, 0.2498, 0.8733]], "relaxed_in": "BLYP", "starting_structure": "a calculated one from the Materials Cloud three-dimensional crystals database, as copied in the data set Massive Atomic Diversity", "before_relaxation": {"space_group": "I-4", "cell": {"a": 5.267, "c": 10.484}, "sites": [["Cu", "2a", 0, 0, 0], ["Cu", "2c", 0, 0.5, 0.25], ["Zn", "2b", 0, 0, 0.5], ["Ge", "2d", 0, 0.5, 0.75], ["S", "8g", 0.2442, 0.2461, 0.8736]]}}, "values": {"volume_Å3_per_atom": 20.39, "density_g_per_cm3": 4.0, "formation_energy_eV_per_atom": -0.486, "band_gap_eV": 0.19, "least_direct_gap_eV": 0.19, "magnetic_order": "none"}, "notes_on_the_results": {"notes": ["Relaxed Cu₂ZnGeS₄: space group I-4, 8 atoms in the primitive cell, 20.39 Å³ per atom, 4.00 g/cm³", "Neighbours: Cu1 has 4 S at 2.35 Å [CuS₄ tetrahedron]. Cu2 has 4 S at 2.38 Å [CuS₄ tetrahedron]. Zn has 4 S at 2.40 Å [ZnS₄ tetrahedron]. Ge has 4 S at 2.33 Å [GeS₄ tetrahedron]. S has 1 Ge at 2.33 Å, 2 Cu at 2.35 and 2.38 Å and 1 Zn at 2.40 Å. The shortest Cu–Cu distance is 3.86 Å, Cu–Zn 3.86 Å, Cu–Ge 3.86 Å and Zn–Ge 3.86 Å.", "Formation energy: −0.486 eV per atom, from fcc Cu (space group Fm-3m), hcp Zn (space group P6_3/mmc), Ge (space group Fd-3m) and orthorhombic S₈ (space group Fddd).", "Magnetism: no moments survive from a start with parallel spins.", "Band gap (BLYP): 0.19 eV, direct, at Γ."]}, "run_times": {"this_calculation": ["BLYP single point, 5 runs (8 atoms): from 6 s (75 k-points, spin-polarised) to 11 s (245 k-points) on 4 vCPUs (AMD EPYC), summing to 39 s.", "BLYP relaxation (8 atoms, 128 k-points, 6 steps): 10 s on 4 vCPUs (AMD EPYC).", "BLYP single point with band energies, 3 runs (8 atoms, 128 k-points): from 5 s (bands at 3 k-points) to 16 s (bands at 126 k-points) on 4 vCPUs (AMD EPYC), summing to 28 s.", "Together these used 5.1 vCPU-minutes."]}}